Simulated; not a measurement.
{"formula": "Ca2Pt4AgGe3", "space_group": "P-4m2", "property": "Bader charges", "method": {"name": "r²SCAN, with Bader's analysis of the density", "program": "our DFT code", "known_error": "In our tests on over 100 crystals, our DFT code's and VASP's mean charges of an element differed by 0.01 e in the median, and by about 0.3 e at most, in perchlorates, where our DFT code's match a calculation with all the electrons."}, "notes": ["Sites are numbered by element in the order of the structure's list, and are given only where an element's atoms differ by 0.05 e or more.", "A Bader charge is not an oxidation state: in a salt it's usually smaller, and in an alloy it also counts how the atoms share the space.", "Our own script averages the atoms' charges, and gives any maximum of the density on a bond between two like atoms of a non-metal or metalloid to those atoms.", "Electrons between the atoms, as in an electride, count as an atom's unless the density has a maximum there.", "The values leave out spin–orbit coupling."], "values": {"mean_charges_e": {"Ca": 1.47, "Pt": -0.98, "Ag": -0.02, "Ge": 0.33}, "charges_of_unlike_sites_e": {"Pt1": -0.81, "Pt2": -0.81, "Pt3": -1.14, "Ge1": 0.18, "Ge2": 0.4}, "mean_basin_volumes_Å3": {"Ca": 13.5, "Pt": 24.0, "Ag": 18.1, "Ge": 16.4}}, "structure": {"cell": {"a": 4.2, "c": 10.789}, "sites": [["Ca", "2g", 0, 0.5, 0.2519], ["Pt", "1a", 0, 0, 0], ["Pt", "1b", 0.5, 0.5, 0], ["Pt", "2g", 0, 0.5, 0.6501], ["Ag", "1c", 0.5, 0.5, 0.5], ["Ge", "1d", 0, 0, 0.5], ["Ge", "2g", 0, 0.5, 0.8714]], "relaxed_in": "r²SCAN", "starting_structure": "a calculated one from the Alexandria database"}, "ground_state": {"method": "r²SCAN", "program": "our DFT code", "energy_above_hull_meV_per_atom": 52, "magnetic_order": "none"}, "run_times": {"this_property": ["Our DFT code, r²SCAN single point with Bader charges (10 atoms, 432 k-points): 35 s on 4 vCPUs (AMD EPYC)."]}}